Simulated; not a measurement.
{"formula": "LiNbSeS", "space_group": "P-3m1", "property": "electric field gradients and quadrupole couplings", "method": {"name": "r²SCAN", "program": "dft", "known_error": "In our tests on 74 crystals, 83 quadrupole couplings of various elements lay typically 10% from the measured ones, and within 25% four times in five, though small ones can be far off."}, "notes": ["The gradients are for atoms at rest. Vzz is the tensor's principal value of largest size. A coupling is the size of eQVzz/h, for the isotope's tabulated quadrupole moment Q (Stone, IAEA, INDC(NDS)-0833, 2021). A site's number counts its element's sites in the structure's order."], "values": {"sites": {"Li1": {"Vzz_1e21_V_per_m2": -0.048, "asymmetry": 0.0, "isotope": "7Li", "quadrupole_coupling_size_MHz": 0.046, "highest_NQR_line_MHz": 0.023}, "Li2": {"Vzz_1e21_V_per_m2": -0.04, "asymmetry": 0.0, "isotope": "7Li", "quadrupole_coupling_size_MHz": 0.039, "highest_NQR_line_MHz": 0.019}, "Nb": {"Vzz_1e21_V_per_m2": -3.07, "asymmetry": 0.0, "Vzz_axis": "along c", "isotope": "93Nb", "quadrupole_coupling_size_MHz": 23.7, "highest_NQR_line_MHz": 3.96}, "Se": {"Vzz_1e21_V_per_m2": -2.75, "asymmetry": 0.0}, "S": {"Vzz_1e21_V_per_m2": -2.64, "asymmetry": 0.0, "isotope": "33S", "quadrupole_coupling_size_MHz": 4.42, "highest_NQR_line_MHz": 2.21}}}, "structure": {"cell": {"a": 3.444, "c": 13.25}, "sites": [["Li", "1a", 0, 0, 0], ["Li", "1b", 0, 0, 0.5], ["Nb", "2c", 0, 0, 0.2397], ["Se", "2d", "1/3", "2/3", 0.3674], ["S", "2d", "1/3", "2/3", 0.1235]], "relaxed_in": "r²SCAN", "starting_structure": "a calculated one from the Open Quantum Materials Database"}, "ground_state": {"method": "r²SCAN", "program": "dft", "energy_above_hull_meV_per_atom": 10, "magnetic_order": "none"}, "notes_on_the_results": {"notes": ["By Löwdin's projections, Nb's d orbitals hold 4.23 electrons, and dxy + dx²−y² − (dxz + dyz)/2 − dz² is +0.01, with z along the axis of Vzz. These counts move charge from anions to cations, so they compare only between sites with like neighbours, and to about 0.03 electron. A positive imbalance makes Vzz more positive, but uneven p orbitals, which aren't counted, often outweigh it.", "The remaining notes are on the crystal's structure and ground state.", "At its size, the gap in r²SCAN is typically 20 to 40% too narrow, by our tests, and can be under half the real one."]}, "run_times": {"this_property": ["r²SCAN single point with electric field gradients (8 atoms, 363 k-points): 14 s on 4 vCPUs (Intel Xeon).", "r²SCAN single point (8 atoms, 363 k-points): 11 s on 4 vCPUs (Intel Xeon).", "Together these used 1.7 vCPU-minutes."]}}